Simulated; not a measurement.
{"conductor": "IrSi (MnP type)", "space_group": "Pnma (62)", "shape": "a free-standing wire along [010]", "atoms_in_the_bare_cut's_repeat": "Ir16Si16", "nominal_diameter_nm_at_r²SCAN's_lattice": 1.33, "series": ["The wires of IrSi (MnP type) along [010]", "Conductors' bare wires of about 1.25 nm in diameter"], "about": "The ballistic conductance counts the channels that are open along the current, with the atoms at rest. It's the most that this perfect periodic structure could pass, with ideal contacts, and isn't a resistivity: a real line conducts far less once it's longer than a mean free path, and roughness can scatter its surface's states most.", "method": "Plane-wave PAW DFT in VASP, in r²SCAN, PBEsol, RPBE and PBEsol+SOC, at 450 eV, with the datasets Si and Ir, about 11 Å of vacuum and no dipole correction. The structure is r²SCAN's, and in PBEsol and RPBE it's scaled evenly to that method's own bulk volume, without being relaxed again. PBEsol+SOC adds spin–orbit coupling to PBEsol's converged potential, without further self-consistency. The self-consistent run, which gives the work function, has a Gaussian smearing of 0.06 eV, and k-points that span 60 Å or more. In its fixed potential we took the bands and their slopes at 58 k-points in r²SCAN, on a mesh that is 3 times as fine near the Fermi level. Our own script then continued each level linearly across its cell of that mesh, found the chemical potential at 300 K, and averaged the number of open channels over the electrons' energies. The bulk's values are calculated likewise, along the same direction. The nominal diameter and cross-section are those of a cylinder that holds the conductor's atoms at the bulk's mean volume for an atom. The excess energy is at 0 K, over as much of the bulk crystal as its atoms make. 1 fΩ m² is 10⁻¹⁵ Ω m², and one quantum is 77.5 µS.", "structure_found_by": "Of the round cuts of about this diameter through the crystal, we took the one that breaks the fewest bonds for its girth and keeps near the formula, by a count of bonds and not by DFT. It keeps r²SCAN's bulk lattice along its axis, in the shortest repeat. PBEsol relaxed all its atoms, both as cut and from a shaken start with no symmetry. The shaken one ended no lower, to within 9 meV, so r²SCAN then relaxed the other. Longer repeats and other packings weren't searched, so it needn't be the lowest form, and a real wire might reconstruct or break up. r²SCAN's relaxation has 0.1 eV of smearing, and k-points that span 80 Å or more. With those it also tried a start with parallel moments and one with mixed signs. No moment of 0.1 μB stayed that lowers the cell by 3 meV, so the final runs start with no spin.", "tests": "Our sums gave free electrons' exact conductance within 1% in one, two and three dimensions, but they can miscount at a node or a small gap, usually upwards, unless the mesh there is very fine. Several metals' bulk conductances are within about 1% of those that a second code, our DFT code, gave by another method, and CoSi's and CuAl2's within 3%. A finer mesh moved most tested bulks' by at most about 1%. In six wires, of Cu, Ru, Mo, NiAl, CoSi and NbAs, a cutoff of 600 eV, 5 Å more vacuum or denser k-points in the self-consistent run moved r²SCAN's conductance by at most 1.3%, its excess energy by 0.2% and its work function by 0.09 eV (2%). Two other settings matter more. ", "lab_check": "The conductance hasn't been checked against measurements. The work functions missed our check, on 24 clean faces of ten elements, in films of 1.5 nm or more, against Derry, Kern and Worth's recommended values (as arXiv:1902.07811 quotes them). On average r²SCAN's were 0.28 eV (5.9%) off, PBEsol's 0.20 eV (4.2%) and RPBE's 0.41 eV (8.7%), mostly too low, where our mark was 5%. Their changes between faces were 38 to 43% off, against a mark of 35%, though about 89% had the right sign.", "results": {"r²SCAN": {"ballistic_conductance_along": {"[010]": {"in_quanta_of_2e2_over_h": 11.4, "per_area_of_the_cross_section_per_fOhm_m2": 0.632, "the_bulk's_per_fOhm_m2": 0.681, "over_the_bulk's": 0.929, "quanta_with_the_chemical_potential_shifted_by_eV": {"-0.2": 11.3, "-0.1": 11.4, "+0.1": 12.0, "+0.2": 11.2}, "conductivity_over_the_bulk's_if_all_states_had_one_lifetime": 0.601}}, "density_of_states_at_the_chemical_potential_per_eV_and_atom_of_the_conductor": 0.533, "the_bulk's_density_of_states": 0.323, "work_function_eV": 4.67, "excess_energy_eV_per_atom": 0.656, "excess_energy_per_nominal_surface_J_m2": 2.47}, "PBEsol": {"lengths_scaled_by": 0.9965, "ballistic_conductance_along": {"[010]": {"in_quanta_of_2e2_over_h": 11.5, "per_area_of_the_cross_section_per_fOhm_m2": 0.643, "the_bulk's_per_fOhm_m2": 0.693, "over_the_bulk's": 0.927, "quanta_with_the_chemical_potential_shifted_by_eV": {"-0.2": 11.1, "-0.1": 11.2, "+0.1": 12.2, "+0.2": 11.9}, "conductivity_over_the_bulk's_if_all_states_had_one_lifetime": 0.601}}, "density_of_states_at_the_chemical_potential_per_eV_and_atom_of_the_conductor": 0.568, "the_bulk's_density_of_states": 0.352, "work_function_eV": 4.73, "excess_energy_eV_per_atom": 0.686, "excess_energy_per_nominal_surface_J_m2": 2.6}, "RPBE": {"lengths_scaled_by": 1.0094, "ballistic_conductance_along": {"[010]": {"in_quanta_of_2e2_over_h": 11.2, "per_area_of_the_cross_section_per_fOhm_m2": 0.611, "the_bulk's_per_fOhm_m2": 0.676, "over_the_bulk's": 0.905, "quanta_with_the_chemical_potential_shifted_by_eV": {"-0.2": 10.4, "-0.1": 10.9, "+0.1": 11.9, "+0.2": 11.4}, "conductivity_over_the_bulk's_if_all_states_had_one_lifetime": 0.588}}, "density_of_states_at_the_chemical_potential_per_eV_and_atom_of_the_conductor": 0.565, "the_bulk's_density_of_states": 0.371, "work_function_eV": 4.54, "excess_energy_eV_per_atom": 0.549, "excess_energy_per_nominal_surface_J_m2": 2.03}, "PBEsol+SOC": {"lengths_scaled_by": 0.9965, "ballistic_conductance_along": {"[010]": {"in_quanta_of_2e2_over_h": 10.8, "per_area_of_the_cross_section_per_fOhm_m2": 0.607, "the_bulk's_per_fOhm_m2": 0.68, "over_the_bulk's": 0.893, "quanta_with_the_chemical_potential_shifted_by_eV": {"-0.2": 9.26, "-0.1": 9.62, "+0.1": 10.9, "+0.2": 10.8}, "conductivity_over_the_bulk's_if_all_states_had_one_lifetime": 0.502}}, "density_of_states_at_the_chemical_potential_per_eV_and_atom_of_the_conductor": 0.618, "the_bulk's_density_of_states": 0.356}}, "agreement_on_the_conductance_per_area": {"[010]": {"range_across_methods_as_percent_of_their_mean": 6, "it_is": "below the bulk's in every method"}}, "inside_the_wire": {"about": "In r²SCAN. The shares of the conductance along [010] weigh each state by its projections on the atoms' spheres, which favour d orbitals.", "a_bond_joins_atoms_of_the_ideal_cut_within_A": 2.89, "percent_of_the_bulk's_bonds_lost": 17, "mean_change_in_a_bond's_length_percent": -1.2, "widest_distance_across_between_nuclei_A": 13.1, "percent_of_atoms_that_lost_a_bond": 56, "percent_of_the_conductance_on_those": 66}, "structure_in_r²SCAN": {"repeat_A": [[3.2566, 0.0, 0.0]], "currents'_directions": {"[010]": [1.0, 0.0, 0.0]}, "atoms_A": [["Si", 0.814, 7.037, 10.032], ["Si", 2.442, 5.013, 10.839], ["Ir", 2.442, 6.009, 8.593], ["Ir", 0.814, 6.041, 12.278], ["Ir", 2.442, 8.753, 9.203], ["Ir", 0.814, 3.297, 11.668], ["Ir", 2.442, 3.27, 9.131], ["Ir", 0.814, 8.78, 11.74], ["Si", 0.814, 4.265, 7.686], ["Si", 2.442, 7.785, 13.185], ["Si", 2.442, 7.803, 6.96], ["Si", 0.814, 4.247, 13.912], ["Ir", 2.442, 5.997, 14.864], ["Ir", 0.814, 6.053, 6.007], ["Si", 2.442, 10.575, 10.881], ["Si", 0.814, 1.475, 9.99], ["Si", 0.814, 9.908, 7.738], ["Si", 2.442, 2.142, 13.133], ["Si", 0.814, 9.892, 13.953], ["Si", 2.442, 2.158, 6.918], ["Ir", 0.814, 3.24, 5.568], ["Ir", 2.442, 8.81, 15.304], ["Ir", 0.814, 8.813, 5.731], ["Ir", 2.442, 3.237, 15.14], ["Ir", 0.814, 0.532, 12.17], ["Ir", 2.442, 11.518, 8.701], ["Ir", 2.442, 0.493, 8.672], ["Ir", 0.814, 11.557, 12.199], ["Si", 0.814, 7.205, 16.084], ["Si", 2.442, 4.845, 4.787], ["Si", 0.814, 12.54, 10.043], ["Si", 2.442, -0.49, 10.828]]}, "run_times": ["r²SCAN relaxation of a bulk crystal, in VASP, 2 runs (8 atoms): 68 to 396 s each on 16 vCPUs (AMD EPYC).", "r²SCAN bands of a bulk crystal, in VASP (8 atoms): 623 s on 32 vCPUs (AMD EPYC).", "PBEsol relaxation of a bulk crystal, in VASP, 2 runs (8 atoms): 51 to 245 s each on 16 vCPUs (AMD EPYC).", "PBEsol bands of a bulk crystal, in VASP (8 atoms): 391 s on 32 vCPUs (AMD EPYC).", "RPBE relaxation of a bulk crystal, in VASP, 2 runs (8 atoms): 37 to 242 s each on 16 vCPUs (AMD EPYC).", "RPBE bands of a bulk crystal, in VASP (8 atoms): 320 s on 32 vCPUs (AMD EPYC).", "PBEsol bands with spin–orbit coupling of a bulk crystal, in VASP (8 atoms): 1,345 s on 32 vCPUs (Intel Xeon).", "PBEsol relaxation of a wire, in VASP, 2 runs (32 atoms): 565 to 721 s each on 32 vCPUs (AMD EPYC).", "r²SCAN relaxation of a wire, in VASP (32 atoms): 1,664 s on 32 vCPUs (AMD EPYC).", "r²SCAN single point of a wire, in VASP, 2 runs (32 atoms): 1,343 to 4,607 s each on 32 vCPUs (AMD EPYC, Intel Xeon).", "r²SCAN bands of a wire, in VASP (32 atoms): 1,946 s on 32 vCPUs (AMD EPYC).", "r²SCAN single point of a bulk crystal, in VASP (8 atoms): 158 s on 16 vCPUs (AMD EPYC).", "PBEsol bands of a wire, in VASP (32 atoms): 1,191 s on 32 vCPUs (AMD EPYC).", "PBEsol single point of a bulk crystal, in VASP (8 atoms): 155 s on 16 vCPUs (AMD EPYC).", "RPBE bands of a wire, in VASP (32 atoms): 1,257 s on 32 vCPUs (Intel Xeon).", "RPBE single point of a bulk crystal, in VASP (8 atoms): 89 s on 16 vCPUs (Intel Xeon).", "PBEsol bands with spin–orbit coupling of a wire, in VASP (32 atoms): 3,790 s on 32 vCPUs (AMD EPYC)."]}